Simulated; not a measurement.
{"formula": "Y4ZnGa3", "space_group": "Pmm2", "property": "magnetic moments under pressure", "method": {"name": "r²SCAN, from cells of slightly less and more volume with the shape and atoms relaxed, at 0 K", "program": "dft", "known_error": "In our tests of r²SCAN on three strongly magnetic metals, the net moment's fall with pressure was within 12% of the measured one in two of them, but three times too small in YFe₂, and in 29 crystals whose d ln m/d ln V was 1 or more, another meta-GGA found no magnetic order in half, and typically differed by a factor of two in the rest."}, "caution": "The crystal's structure or ground state is in some doubt; see the notes after the results.", "structure": {"cell": {"a": 4.12, "b": 4.222, "c": 10.986}, "sites": [["Y", "1a", 0, 0, 0], ["Y", "1b", 0, 0.5, 0.499], ["Y", "1c", 0.5, 0, 0.2809], ["Y", "1d", 0.5, 0.5, 0.7822], ["Zn", "1a", 0, 0, 0.7117], ["Ga", "1b", 0, 0.5, 0.2131], ["Ga", "1c", 0.5, 0, 0.5639], ["Ga", "1d", 0.5, 0.5, 0.0684]], "relaxed_in": "r²SCAN", "starting_structure": "a calculated one from the Alexandria database"}, "values": {"log_moment_slope_with_log_volume": -1.23, "hydrostatic_bulk_modulus_GPa": 68.6}, "ground_state": {"method": "r²SCAN", "program": "dft", "energy_above_hull_meV_per_atom": 22, "magnetic_order": "ferromagnetic"}, "notes_on_the_results": {"notes": ["With 2% less and more volume (steps of 0.02 in ln V), and the shape and atoms relaxed, in the same magnetic order, the pressure changes by +1.42 and −1.32 GPa, which is a bulk modulus of 68.6 GPa. Each 1% of volume changes a by 0.27%, b by 0.42% and c by 0.31%.", "The integral of the spin density's size, which is 0.16 μB per atom, changes by +2.57% when squeezed and by −2.36% when stretched, so d ln m/d ln V is −1.23. The net moment changes by +0.043 and −0.038 μB per formula unit.", "The remaining notes are on the crystal's structure and ground state.", "Another structure of this formula, one from the Materials Project in space group Imm2, lies 8 meV per atom below the crystal.", "DFT often gives a metal weak moments that the real one lacks, so this one's may not be real."]}, "run_times": {"this_property": ["r²SCAN relaxation in a fixed cell, 6 runs (8 atoms, 432 k-points, spin-polarised): from 65 s (1 step) to 98 s (3 steps) on 16 vCPUs (Intel Xeon), summing to 8.8 min."]}}